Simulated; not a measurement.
{"formula": "YPd6Au6", "space_group": "Immm", "property": "plasma frequency and Fermi velocity", "method": {"name": "r²SCAN", "program": "The DFT code and BoltzTraP2 26.3.1", "known_error": "In our tests on 28 metals, its plasma frequencies missed the measured ones by 13% in the median and were mostly too high, most of all in the magnets Fe and FeSn, at 1.7 and 2.6 times the measured."}, "notes": ["BoltzTraP2 interpolated the bands from 2702 irreducible k-points. The sums over the Fermi surface are at 300 K, without spin–orbit coupling. The plasma frequency is Drude's, unscreened. All electrons are taken to have one mean free path λ, which isn't calculated. Correlations that make electrons heavier are left out."], "structure": {"cell": {"a": 5.4, "b": 9.128, "c": 9.291}, "sites": [["Y", "2a", 0, 0, 0], ["Pd", "4h", 0, 0.2603, 0.5], ["Pd", "8k", 0.25, 0.25, 0.25], ["Au", "4g", 0, 0.3289, 0], ["Au", "4i", 0, 0, 0.3408], ["Au", "4j", 0.5, 0, 0.1826]], "relaxed_in": "r²SCAN", "starting_structure": "a calculated one from the Alexandria database"}, "values": {"plasma_frequency_eV": 4.66, "rms_fermi_velocity_1e5_m_per_s": 5.87, "resistivity_times_mean_free_path_1e-16_ohm_m2": 14.2, "lowest_plasma_frequency_eV": 4.52, "highest_plasma_frequency_eV": 4.85, "resistivity_times_mean_free_path_along_best_axis_1e-16_ohm_m2": 12.7, "resistivity_times_mean_free_path_along_worst_axis_1e-16_ohm_m2": 17.1}, "ground_state": {"method": "r²SCAN", "program": "dft", "energy_above_hull_meV_per_atom": 72, "magnetic_order": "none"}, "notes_on_the_results": {"notes": ["The plasma frequency is 4.85 eV along c, 4.59 along a and 4.52 along b, with a root mean square of 4.66. On their own k-mesh, these sums have 0.42 states per eV and atom at the Fermi level.", "The resistivity times λ is 12.7 × 10⁻¹⁶ Ω m² along c, 13.4 along a and 17.1 along b, with a harmonic mean of 14.2."]}, "run_times": {"this_property": ["r²SCAN single point with band energies, 13 runs (13 atoms, 180 k-points): from 13 s (bands at 59 k-points) to 64 s (bands at 676 k-points) on 16 vCPUs (Intel Xeon), summing to 9.2 min.", "BoltzTraP2, band interpolation and Boltzmann transport, 5 runs (13 atoms, 9 bands): from 6 s (59 irreducible k-points) to 46 s (2,702 irreducible k-points) on 4 vCPUs (AMD EPYC), summing to 77 s.", "Together these used 2.6 vCPU-hours."]}}